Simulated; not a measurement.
{"what": "the O 1s XPS line, atom by atom", "series": ["the O 1s line in this stack, by the atom's bonds and depth, with typical atoms of the commonest and the most unlike bondings", "the core lines of HfO₂/SiO₂ on Si(001) and of stacks of the same bonding, by the high-κ layer's share of Zr", "the O 1s line of a film, from that of the amorphous SiO₂ beside it, by the film", "the O 1s line of O in each bonding at an interface, from that of the amorphous SiO₂ there, by the stack"], "stack": "ZrO₂/SiO₂ on Si(001)", "model": "The clean cell has 289 atoms and is 10.9 × 10.9 Å in the plane. It repeats 16 Å of Si, 6 Å of amorphous SiO₂, 10 Å of amorphous ZrO₂ and 6 Å of amorphous SiO₂, with no vacuum. The cell is a periodic stack of 16 Å of Si(001), at its own r²SCAN lattice in the plane, and 10 Å of amorphous ZrO₂, of about 5.5 g/cm³, with 6 Å of amorphous SiO₂ between them on each side. The channel's two faces have 24 Si–O and 4 Si–H bonds, and 2 Si–Si between their own atoms. The film has just enough oxygen to close every shell. The learned potentials NEP89 and PET-MAD melted the film and cooled it over about 160 ps, with restraints that kept the faces' chosen bonds, the layers and a small dipole, and kept it from crystallising. It was chosen from several such quenches for a clean gap and a weak field in the channel, in r²SCAN, as HfO₂/SiO₂ on Si(001), whose elements were then changed. r²SCAN made and undid 12 defects in it, to let it settle, and relaxed its atoms and its period. A real interface has many local structures, and this is only one model.", "method": "XPS binding energies by ΔSCF in VASP 6.6.1, with plane waves to 420 eV and PAW potentials, in the screened hybrid HSE06, the meta-GGA r²SCAN and the GGA PBEsol, each self-consistent. A binding energy is the total energy with one core electron taken from one atom, less the ground state's, with the atoms held. The valence electrons relax about the hole. The hole is spherical and has no spin, and the other core electrons are frozen, so there are no multiplets, spin–orbit splittings, satellites or widths. The structures were relaxed beforehand in our DFT code's HSE06. The runs have the one k-point (¼, ¼, ¼). The electron leaves the cell, and the hole's periodic images are removed by this study's own solution of Komsa and Pasquarello's model, with the layers' calculated optical permittivities. That leaves a lone hole at its nearest interface, with the thick layer on each side going on for ever, and with any layer of under 8.5 Å between them as it is. No layer has free carriers. The PAW files are H, O, Si_GW and Zr_sv. VASP's warning from BRMIX comes once, as a charged cell's run starts from neutral atoms' densities, and is harmless there. Where mixing didn't settle, a run went on by direct minimisation, and any error from FEXCP is that first try's.", "known_errors": "Against measurements, this study's HSE06 values (r²SCAN's at metals) were off on average by 0.32 eV (28.4%) in 55 shifts of atoms at interfaces or defects (with the right sign in 50 of the 51 of 0.3 eV or more), 0.33 eV (12.1%) in 16 shifts between layers (with the right sign in 16 of the 16 of 0.3 eV or more) and 0.42 eV (42% of a typical shift of 1 eV) in 38 lines counted from another element's or from a metal's Fermi level. Our marks are 25% with nine right signs in ten for each of the first two groups, and 0.5 eV for the third. By those, the first misses. Without GeO₂'s values, whose miss led us to change Ge's PAW file, the first group was 0.29 eV (26.6%) off, and the first misses. 49 more measured values have no calculated one. A measured peak's assignment to a bonding is itself often inferred, and some were measured on another shell, as Ga's and Ge's 3d. Of the shifts in the first two groups, O's 12 were 0.50 eV (32.1%) off. As a test of the frozen core, HSE06's shifts between gas molecules were set against all-electron ΔSCF in PySCF: O 1s was, on average over 15 shifts, 0.02 eV (1%) off. In r²SCAN, a cell of twice the area moved six shifts in three clean stacks by up to 0.04 eV (4% of a shift of 1 eV), and a 4 × 4 mesh of k-points by up to 0.01. A shift between two layers includes this model's interface dipole. Its error can only be judged from the band offsets, which have the functional's own error too. In our DFT code's HSE06 its barrier for holes from Si into amorphous SiO₂, as a mean over its interfaces, is 0.61 eV (14%) under the median of 4 laboratories' measurements.", "notes": ["A hole and its periodic images can pull an empty level under the filled ones, and the lowest state then has electrons in that level, which sudden photoemission need not put there. Where that happened or was likely, or the run didn't settle, the value is instead that of the state which direct minimisation reaches from the ground state's orbitals, with no empty bands, of which VASP warns. That is so in r²SCAN and PBEsol for O212, O196, O142, O201, O286, O219 and O184, and in PBEsol for O210.", "No value is given where the far atoms' levels don't move as a lone hole would move them, so that its images can't be removed. That is so in PBEsol for O264 and O280."], "conventions": "A shift is positive where the binding energy is higher, and counts from a layer's mean line in the clean stack: O 1s from that of the amorphous SiO₂ between interfaces 1 and 2. A mean line is that of the layer's regular inner atoms, with their mean initial state and the mean screening of up to three of them. A shift's initial-state part is that of the core's Kohn–Sham level in the ground state, and its final-state part is the rest, which comes from how the hole is screened. Each binding energy is calculated as a difference from the same line in a gas, and put on an absolute scale by the measured O 1s at 539.9 eV in H₂O (as given in Huang, J. Chem. Theory Comput., 20, 7990, 2024). A shift uses no measured value. The valence edge of Si is its bulk's, at the layer's middle in the clean stack, in each functional's own bands, and a crystal's includes spin–orbit coupling. Its distance from this cell's last filled level is our DFT code's, with r²SCAN's for PBEsol. A measurement from the Fermi level is higher by that level's height over the edge. An IAO charge is an atom's charge in our DFT code's intrinsic atomic orbitals, in HSE06, without the hole. Atoms keep their numbers in the clean stack. A depth counts from the plane that divides two layers, which an interface's own atoms can lie on either side of. Interface 1 is the upper (001) face of Si under SiO₂. Interface 2 is the first interface of SiO₂ with ZrO₂. Interface 3 is the second interface of SiO₂ with ZrO₂. Interface 4 is the lower (001) face of Si under SiO₂.", "mean_lines": [{"line": "O 1s", "layer": "amorphous SiO₂ between interfaces 1 and 2", "inner_atoms": 14, "of_which_a_hole_counts_in_the_mean": 3, "shift_eV": "the zero", "O 1s binding energy from the valence edge of Si, eV": {"HSE06": 531.94, "r²SCAN": 532.26, "PBEsol": 532.42}, "standard_deviation_of_their_initial_state_shifts_in_PBEsol_eV": 0.15, "slope_of_the_layer's_initial_state_shifts_along_z_in_PBEsol_eV_per_nm": -0.4, "part of the line that is screening by the other layers, in the continuum model, eV": -0.54}, {"line": "O 1s", "layer": "amorphous ZrO₂", "inner_atoms": 27, "of_which_a_hole_counts_in_the_mean": 3, "shift_eV": {"HSE06": -1.53, "r²SCAN": -1.6, "PBEsol": -1.51}, "O 1s binding energy from the valence edge of Si, eV": {"HSE06": 530.4, "r²SCAN": 530.66, "PBEsol": 530.91}, "standard_deviation_of_their_initial_state_shifts_in_PBEsol_eV": 0.2, "slope_of_the_layer's_initial_state_shifts_along_z_in_PBEsol_eV_per_nm": 0.16, "part of the line that is screening by the other layers, in the continuum model, eV": 0.01}, {"line": "O 1s", "layer": "amorphous SiO₂ between interfaces 3 and 4", "inner_atoms": 16, "of_which_a_hole_counts_in_the_mean": 3, "shift_eV": {"HSE06": 0.04, "r²SCAN": 0.03, "PBEsol": 0.01}, "O 1s binding energy from the valence edge of Si, eV": {"HSE06": 531.98, "r²SCAN": 532.29, "PBEsol": 532.43}, "standard_deviation_of_their_initial_state_shifts_in_PBEsol_eV": 0.31, "slope_of_the_layer's_initial_state_shifts_along_z_in_PBEsol_eV_per_nm": -0.11, "part of the line that is screening by the other layers, in the continuum model, eV": -0.55}], "atoms_with_a_hole": [{"atom": "O272", "place": "2.4 Å into the amorphous SiO₂ from interface 1", "bonds_angstrom": {"Si119": 1.638, "Si217": 1.642}, "bond_angles_degrees": [164], "iao_charge": -0.91, "O 1s shift, eV": {"HSE06": 0.1, "r²SCAN": 0.11, "PBEsol": 0.11}, "parts_of_PBEsol's_shift_eV": {"initial_state": 0.22, "final_state": -0.11}}, {"atom": "O205", "place": "2.5 Å into the amorphous SiO₂ from interface 1", "bonds_angstrom": {"Si275": 1.615, "Si175": 1.616}, "bond_angles_degrees": [146], "iao_charge": -0.92, "O 1s shift, eV": {"HSE06": 0.0, "r²SCAN": -0.01, "PBEsol": 0.0}, "parts_of_PBEsol's_shift_eV": {"initial_state": -0.05, "final_state": 0.05}}, {"atom": "O236", "place": "2.9 Å into the amorphous SiO₂ from interface 1", "bonds_angstrom": {"Si160": 1.63, "Si119": 1.633}, "bond_angles_degrees": [135], "iao_charge": -0.92, "O 1s shift, eV": {"HSE06": 0.03, "r²SCAN": 0.01, "PBEsol": 0.03}, "parts_of_PBEsol's_shift_eV": {"initial_state": -0.03, "final_state": 0.06}}, {"atom": "O201", "place": "2.0 Å into the amorphous SiO₂ from interface 2", "bonds_angstrom": {"Si138": 1.635, "Zr140": 1.963}, "bond_angles_degrees": [128], "iao_charge": -0.84, "O 1s shift, eV": {"HSE06": -0.78, "r²SCAN": -0.84, "PBEsol": -0.79}, "parts_of_PBEsol's_shift_eV": {"initial_state": -0.17, "final_state": -0.62}}, {"atom": "O264", "place": "0.2 Å into the amorphous ZrO₂ from interface 2", "bonds_angstrom": {"Si135": 1.567, "Zr216": 2.007}, "bond_angles_degrees": [125], "iao_charge": -0.86, "O 1s shift, eV": {"HSE06": -1.65, "r²SCAN": -1.69}}, {"atom": "O286", "place": "0.6 Å into the amorphous ZrO₂ from interface 2", "bonds_angstrom": {"Zr140": 2.045, "Zr182": 2.121, "Zr208": 2.126, "Zr239": 2.786}, "iao_charge": -0.77, "O 1s shift, eV": {"HSE06": -0.99, "r²SCAN": -1.09, "PBEsol": -1.0}, "parts_of_PBEsol's_shift_eV": {"initial_state": 0.31, "final_state": -1.31}}, {"atom": "O196", "place": "4.0 Å into the amorphous ZrO₂ from interface 2", "bonds_angstrom": {"Zr274": 2.119, "Zr144": 2.162, "Zr255": 2.215, "Zr168": 2.345}, "iao_charge": -0.81, "O 1s shift, eV": {"HSE06": -1.56, "r²SCAN": -1.67, "PBEsol": -1.55}, "parts_of_PBEsol's_shift_eV": {"initial_state": -0.1, "final_state": -1.45}}, {"atom": "O142", "place": "4.4 Å into the amorphous ZrO₂ from interface 2", "bonds_angstrom": {"Zr168": 2.085, "Zr123": 2.115, "Zr255": 2.173}, "bond_angles_degrees": [107, 109, 144], "iao_charge": -0.81, "O 1s shift, eV": {"HSE06": -1.8, "r²SCAN": -1.86, "PBEsol": -1.76}, "parts_of_PBEsol's_shift_eV": {"initial_state": -0.26, "final_state": -1.5}}, {"atom": "O212", "place": "5.0 Å into the amorphous ZrO₂ from interface 2", "bonds_angstrom": {"Zr268": 2.1, "Zr176": 2.188, "Zr283": 2.197, "Zr287": 2.249}, "iao_charge": -0.8, "O 1s shift, eV": {"HSE06": -1.24, "r²SCAN": -1.35, "PBEsol": -1.25}, "parts_of_PBEsol's_shift_eV": {"initial_state": 0.15, "final_state": -1.4}}, {"atom": "O219", "place": "1.3 Å into the amorphous ZrO₂ from interface 3", "bonds_angstrom": {"Zr204": 2.039, "Zr126": 2.086, "Zr266": 2.179}, "bond_angles_degrees": [101, 109, 144], "iao_charge": -0.81, "O 1s shift, eV": {"HSE06": -1.48, "r²SCAN": -1.57, "PBEsol": -1.49}, "parts_of_PBEsol's_shift_eV": {"initial_state": -0.15, "final_state": -1.34}}, {"atom": "O235", "place": "0.2 Å into the amorphous ZrO₂ from interface 3", "bonds_angstrom": {"Si181": 1.601, "Zr278": 2.091, "Zr202": 2.252}, "bond_angles_degrees": [95, 125, 139], "iao_charge": -0.88, "O 1s shift, eV": {"HSE06": -0.62, "r²SCAN": -0.7, "PBEsol": -0.67}, "parts_of_PBEsol's_shift_eV": {"initial_state": -0.07, "final_state": -0.6}}, {"atom": "O280", "place": "0.1 Å into the amorphous ZrO₂ from interface 3", "bonds_angstrom": {"Si198": 1.592, "Zr250": 2.012}, "bond_angles_degrees": [160], "iao_charge": -0.88, "O 1s shift, eV": {"HSE06": -1.07, "r²SCAN": -1.1}}, {"atom": "O184", "place": "0.1 Å into the amorphous SiO₂ from interface 3", "bonds_angstrom": {"Zr266": 1.95, "Zr278": 2.042, "Zr170": 2.256}, "bond_angles_degrees": [108, 110, 135], "iao_charge": -0.73, "O 1s shift, eV": {"HSE06": -1.21, "r²SCAN": -1.29, "PBEsol": -1.19}, "parts_of_PBEsol's_shift_eV": {"initial_state": 0.02, "final_state": -1.21}}, {"atom": "O186", "place": "0.4 Å into the amorphous SiO₂ from interface 3", "bonds_angstrom": {"Si222": 1.608, "Zr170": 2.112, "Zr278": 2.272}, "bond_angles_degrees": [97, 107, 135], "iao_charge": -0.86, "O 1s shift, eV": {"HSE06": -0.49, "r²SCAN": -0.57, "PBEsol": -0.53}, "parts_of_PBEsol's_shift_eV": {"initial_state": 0.16, "final_state": -0.69}}, {"atom": "O210", "place": "0.4 Å into the amorphous SiO₂ from interface 3", "bonds_angstrom": {"Si211": 1.605, "Zr250": 1.972}, "bond_angles_degrees": [144], "iao_charge": -0.86, "O 1s shift, eV": {"HSE06": -1.44, "r²SCAN": -1.47, "PBEsol": -1.4}, "parts_of_PBEsol's_shift_eV": {"initial_state": -0.75, "final_state": -0.65}}, {"atom": "O192", "place": "0.6 Å into the amorphous SiO₂ from interface 3", "bonds_angstrom": {"Si166": 1.664, "Si198": 1.687, "Zr266": 2.492}, "bond_angles_degrees": [93, 130, 132], "iao_charge": -0.92, "O 1s shift, eV": {"HSE06": 0.53, "r²SCAN": 0.47, "PBEsol": 0.45}, "parts_of_PBEsol's_shift_eV": {"initial_state": 0.7, "final_state": -0.25}}, {"atom": "O199", "place": "2.3 Å into the amorphous SiO₂ from interface 3", "bonds_angstrom": {"Si185": 1.615, "Si211": 1.638}, "bond_angles_degrees": [125], "iao_charge": -0.92, "O 1s shift, eV": {"HSE06": -0.2, "r²SCAN": -0.23, "PBEsol": -0.22}, "parts_of_PBEsol's_shift_eV": {"initial_state": -0.24, "final_state": 0.02}}, {"atom": "O213", "place": "2.6 Å into the amorphous SiO₂ from interface 4", "bonds_angstrom": {"Si131": 1.612, "Si257": 1.634}, "bond_angles_degrees": [147], "iao_charge": -0.92, "O 1s shift, eV": {"HSE06": 0.0, "r²SCAN": -0.02, "PBEsol": -0.02}, "parts_of_PBEsol's_shift_eV": {"initial_state": 0.02, "final_state": -0.04}}, {"atom": "O194", "place": "2.6 Å into the amorphous SiO₂ from interface 4", "bonds_angstrom": {"Si243": 1.639, "Si228": 1.645}, "bond_angles_degrees": [167], "iao_charge": -0.92, "O 1s shift, eV": {"HSE06": 0.2, "r²SCAN": 0.19, "PBEsol": 0.16}, "parts_of_PBEsol's_shift_eV": {"initial_state": 0.31, "final_state": -0.15}}], "agreement_of_the_functionals_on_those_shifts": {"margin": 0.1, "all methods": {"on_each_atom's_sign": {"agree": 15, "disagree": 0, "too_close_to_tell": 4}, "on_each_pair's_order": {"agree": 159, "disagree": 0, "too_close_to_tell": 12}}, "r²SCAN against HSE06": {"on_each_atom's_sign": {"agree": 15, "disagree": 0, "too_close_to_tell": 4}, "on_each_pair's_order": {"agree": 159, "disagree": 0, "too_close_to_tell": 12}, "mean_difference": -0.0532, "mean_absolute_difference_as_percent_of_the_mean_size": 6.7, "mean_absolute_difference_in_changes_between_atoms_as_percent_of_their_mean_size": 5.0}, "PBEsol against HSE06": {"on_each_atom's_sign": {"agree": 13, "disagree": 0, "too_close_to_tell": 4}, "on_each_pair's_order": {"agree": 126, "disagree": 0, "too_close_to_tell": 10}, "mean_difference": -0.01, "mean_absolute_difference_as_percent_of_the_mean_size": 3.2, "mean_absolute_difference_in_changes_between_atoms_as_percent_of_their_mean_size": 4.1}}, "PBEsol's initial-state shifts of all the O atoms, with no hole": [{"layer": "amorphous SiO₂ between interfaces 1 and 2", "bonded_to": "two Si", "atoms": 24, "mean_eV": -0.01, "range_eV": [-0.22, 0.37]}, {"layer": "amorphous SiO₂ between interfaces 1 and 2", "bonded_to": "one Si and one Zr", "atoms": 6, "mean_eV": -0.51, "range_eV": [-0.95, -0.17]}, {"layer": "amorphous SiO₂ between interfaces 1 and 2", "bonded_to": "two Zr and one Si", "atoms": 3, "mean_eV": 0.01, "range_eV": [-0.14, 0.24]}, {"layer": "amorphous ZrO₂", "bonded_to": "one Si and one Zr", "atoms": 3, "mean_eV": -0.53, "range_eV": [-1.05, -0.09]}, {"layer": "amorphous ZrO₂", "bonded_to": "two Zr and one Si", "atoms": 9, "mean_eV": 0.1, "range_eV": [-0.29, 0.33]}, {"layer": "amorphous ZrO₂", "bonded_to": "three Zr and one Si", "atoms": 2, "mean_eV": 0.49, "range_eV": [0.48, 0.5]}, {"layer": "amorphous ZrO₂", "bonded_to": "three Zr", "atoms": 40, "mean_eV": -0.12, "range_eV": [-0.49, 0.34]}, {"layer": "amorphous ZrO₂", "bonded_to": "four Zr", "atoms": 9, "mean_eV": 0.04, "range_eV": [-0.3, 0.43]}, {"layer": "amorphous SiO₂ between interfaces 3 and 4", "bonded_to": "two Si", "atoms": 22, "mean_eV": 0.06, "range_eV": [-0.54, 0.68]}, {"layer": "amorphous SiO₂ between interfaces 3 and 4", "bonded_to": "two Si and one Zr", "atoms": 2, "mean_eV": 0.75, "range_eV": [0.7, 0.81]}, {"layer": "amorphous SiO₂ between interfaces 3 and 4", "bonded_to": "one Si and one Zr", "atoms": 6, "mean_eV": -0.64, "range_eV": [-0.75, -0.51]}, {"layer": "amorphous SiO₂ between interfaces 3 and 4", "bonded_to": "two Zr and one Si", "atoms": 3, "mean_eV": 0.17, "range_eV": [0.02, 0.32]}, {"layer": "amorphous SiO₂ between interfaces 3 and 4", "bonded_to": "three Zr", "atoms": 1, "mean_eV": 0.02}], "median minutes for one hole on 32 CPUs, with each functional starting from the last one's orbitals": {"PBEsol": 4.8, "r²SCAN": 8.3, "HSE06": 56.5}, "run_times": ["single points of the ground state in VASP, in PBEsol, then r²SCAN, then HSE06 (289 atoms): 2,953 s on 32 vCPUs (AMD EPYC).", "single points with a core hole in VASP, in PBEsol, then r²SCAN, then HSE06, 19 runs (289 atoms): 2,375 to 17,161 s each on 32 vCPUs (AMD EPYC, Intel Xeon).", "single points with a core hole and no empty bands in VASP, from PBEsol's ground state, in PBEsol, then r²SCAN, 7 runs (289 atoms): 620 to 1,334 s each on 32 vCPUs (AMD EPYC, Intel Xeon).", "single points with a core hole and no empty bands in VASP, from PBEsol's ground state, in PBEsol (289 atoms): 409 s on 32 vCPUs (AMD EPYC)."]}